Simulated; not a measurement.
{"formula": "V2N", "space_group": "P-31m", "property": "dilute substitutional solute", "of": {"solute": "In"}, "method": {"name": "r²SCAN supercell, relaxed in a fixed cell and corrected for its strain", "program": "dft", "known_error": "In pure non-magnetic metals, plain r²SCAN missed 22 measured heats of solution by 0.13 eV on average and up to 0.5, 32 changes of volume by 0.6 Å³ and up to 3.8, with transition metals' the worst, and 18 bindings with a vacancy by 0.07 eV and up to 0.2, and all three heats at saturation were 0.3 to 0.7 eV too high; no compound was checked."}, "notes": ["One atom of In took the place of one of V or N in a supercell of 72 atoms that repeats every 9.7 Å, and the atoms were relaxed in the fixed cell. Each of three unlike sites was calculated.", "An element's sites are numbered in the order in which the structure lists them."], "values": {"replaces": "V", "heat_of_solution_from_its_element_eV": 3.58, "chemical_potential_of_the_replaced_atom_for_that_heat_from_its_element_eV": -0.57, "heat_of_solution_at_saturation_eV": 3.58, "change_of_volume_Å3_per_solute_atom": 8.1}, "structure": {"cell": {"a": 4.874, "c": 4.519}, "sites": [["V", "6k", 0.3371, 0, 0.2455], ["N", "1a", 0, 0, 0], ["N", "2d", "1/3", "2/3", 0.5]], "relaxed_in": "r²SCAN", "starting_structure": "a calculated one from the Materials Project"}, "ground_state": {"method": "r²SCAN", "program": "dft", "energy_above_hull_meV_per_atom": 0, "magnetic_order": "none"}, "notes_on_the_results": {"notes": ["Its heat of solution on V is 3.58 eV, counted from tetragonal In (space group I4/mmm). That is for the growth of the host that favours the solute most, with a chemical potential, counted from the element at 0 K, of −0.57 eV for V, in equilibrium with solid VN from the Materials Project. The heat would be 6.24 eV on N1 and 6.49 eV on N2, in the growth that favours each. So those differences needn't be site preferences. The In prefers the site of V to that of N1 by 3.74 eV where the host is grown poorest in V, and the site of V to that of N1 by 2.12 eV where it is poorest in N. None of the compounds of In that were calculated would form first in that growth, so the heat at saturation is the same. The higher the heat at saturation, the less dissolves.", "With the In on V, relaxing moves the nearest atoms: 3 N by 0.17 to 0.28 Å outwards. The In ends 0.14 Å off the site, and as nearest neighbours has 3 N at 2.22 Å. By the cell's stress and the host's bulk modulus, each atom of In would swell the crystal by 8.1 Å³, or 78% of a mean atom's volume. For the fixed cell's strain, 0.05 eV has been taken off its energy there. For a large misfit, larger cells changed the heats by up to 0.2 eV in our three tests, and may change them by more. This state has no moments, and no run started with one on the solute.", "On N1 the In would change the volume by +17.7 Å³, ends 1.05 Å off the site, and has 6 V at 2.35 to 2.73 Å. On N2 it would change the volume by +22.2 Å³, and has 6 V at 2.41 to 2.48 Å and 1 N at 2.61 Å.", "No site between the atoms was calculated. Each cell was relaxed again after the In had been pushed 0.3 Å off its place, so that no symmetry could hold it. That lowered the cell's energy by 1.73 eV for the lone In on N1 and 0.04 eV for the lone In on N2, and the results above are for those forms. A lower form may still have been missed. Zero-point motion and the entropy of vibrations are left out."]}, "run_times": {"this_property": ["Choice of a supercell: 2 s on 16 vCPUs (AMD EPYC).", "r²SCAN single point, 3 runs (9 atoms, 1,536 k-points): 48 to 49 s each on 4 vCPUs (Intel Xeon), summing to 2.4 min.", "r²SCAN single point, 10 runs (72 atoms): from 76 s (3×3×3 k-mesh, spin-polarised) to 12 min (192 k-points) on 16 vCPUs, summing to 34 min.", "r²SCAN relaxation in a fixed cell, 11 runs (72 atoms, 3×3×3 k-mesh): from 39 s (8 steps) to 4.3 min (5 steps) on 16 vCPUs, summing to 20 min.", "Together these used 15 vCPU-hours.", "Its runs, timed or not, include those on the perfect crystal, but not any shared ones behind its elements' energies and its competing phases."]}}